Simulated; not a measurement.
{"formula": "Bi6TiO8(PO4)2", "space_group": "C2", "property": "electronic permittivity and Born charges", "method": {"name": "HSE06 perturbation theory, with the ions held, on the structure from r²SCAN", "program": "dft", "known_error": "In our tests of HSE06 on 19 crystals without moments, the electronic permittivity was typically 2% from the measured one, and at worst 35% too low."}, "notes": ["The indices and the reflectance, at normal incidence, hold well below the gap and above the vibrations, and the polarisability is by Clausius and Mossotti's relation. A single permittivity is a mean over directions, and the single index and the reflectance follow from the mean electronic permittivity. The principal indices are listed lowest first, and the birefringence is their spread.", "Tensors have x along a and y in the plane of a and b, and a Born tensor is that of the atom at its site's listed position, with a row for each direction of the field. An element's sites are numbered in the structure's order.", "The structure's stability wasn't tested in HSE06.", "The values leave out spin–orbit coupling."], "caution": "Some of these results are doubtful; see the notes after them.", "values": {"electronic_permittivity": 4.67, "refractive_index": 2.16, "principal_refractive_indices": [2.116, 2.172, 2.197], "birefringence": 0.081, "reflectance_below_the_gap": 0.135, "electronic_polarisability_Å3_per_formula_unit": 45.4, "electronic_permittivity_tensor": [[4.52, 0, -0.11], [0, 4.72, 0], [-0.11, 0, 4.78]], "born_charges_e": [{"site": "Bi1", "mean": 4.63, "tensor": [[3.64, -0.18, -0.7], [-0.24, 4.58, 0.16], [-0.39, 0.04, 5.68]]}, {"site": "Bi2", "mean": 4.44, "tensor": [[4.18, 0.86, 0.3], [0.26, 4.62, -0.01], [-0.09, 0.02, 4.51]]}, {"site": "Bi3", "mean": 4.24, "tensor": [[3.39, -0.15, 0.05], [-0.08, 4.59, 0.03], [0.36, 0.02, 4.75]]}, {"site": "Ti", "mean": 5.84, "tensor": [[7.55, 0, -0.37], [0, 5.41, 0], [-1.05, 0, 4.54]]}, {"site": "P", "mean": 4.24, "tensor": [[4.84, -0.2, 0.09], [0.11, 4.14, 0.07], [-0.03, 0.03, 3.73]]}, {"site": "O1", "mean": -2.75, "tensor": [[-1.97, 0, 0.2], [0, -2.86, 0], [-0.11, 0, -3.41]]}, {"site": "O2", "mean": -2.86, "tensor": [[-2.04, 0, 0.04], [0, -3.04, 0], [-0.1, 0, -3.49]]}, {"site": "O3", "mean": -2.31, "tensor": [[-3.04, 0.06, 0.26], [-0.18, -1.87, -0.1], [0.3, -0.09, -2.03]]}, {"site": "O4", "mean": -3.04, "tensor": [[-4.26, -1.11, 1.18], [-0.7, -2.44, -0.32], [1.15, -0.27, -2.42]]}, {"site": "O5", "mean": -2.5, "tensor": [[-1.74, 0.04, -0.29], [0.04, -3.28, 1.55], [-0.2, 1.28, -2.48]]}, {"site": "O6", "mean": -2.33, "tensor": [[-2.09, 0.14, 0.2], [0.29, -2.72, -1.05], [0.32, -0.75, -2.17]]}, {"site": "O7", "mean": -2.64, "tensor": [[-2.21, -0.08, 0.32], [-0.45, -2.78, 0.23], [0.6, 0.02, -2.94]]}, {"site": "O8", "mean": -2.71, "tensor": [[-2.16, -0.01, -0.43], [0.39, -2.87, -0.11], [-0.4, -0.45, -3.09]]}, {"site": "O9", "mean": -2.14, "tensor": [[-2.33, 0.26, -0.92], [0.23, -1.74, -0.03], [-0.98, 0.01, -2.36]]}]}, "structure": {"cell": {"a": 15.32, "b": 5.401, "c": 11.311, "beta": 132.47}, "sites": [["Bi", "4c", 0.0108, 0, 0.6779], ["Bi", "4c", 0.161, 0.4523, 0.9857], ["Bi", "4c", 0.1615, 0.4982, 0.6524], ["Ti", "2a", 0, 0.0185, 0], ["P", "4c", 0.1421, 0.5344, 0.2712], ["O", "2b", 0, 0.254, 0.5], ["O", "2b", 0, 0.7428, 0.5], ["O", "4c", 0.0671, 0.5187, 0.3156], ["O", "4c", 0.0878, 0.0715, 0.9439], ["O", "4c", 0.1017, 0.7726, 0.1633], ["O", "4c", 0.1143, 0.3101, 0.1638], ["O", "4c", 0.1681, 0.2652, 0.8178], ["O", "4c", 0.1725, 0.7612, 0.8224], ["O", "4c", 0.2253, 0.0567, 0.5912]], "relaxed_in": "r²SCAN", "starting_structure": "a calculated one from the Materials Project"}, "ground_state": {"method": "r²SCAN", "program": "dft", "energy_above_hull_meV_per_atom": 0, "magnetic_order": "none"}, "notes_on_the_results": {"notes": ["Those differ slightly, which adds to the error of any difference between the runs, and can by itself fail a check.", "The field's k-mesh was a little too coarse. So HSE06's response is corrected by two thirds of the change that r²SCAN shows from that mesh to a converged one, since HSE06's electronic permittivity changed by about that share in our tests. Uncorrected, the mean electronic permittivity is 4.63.", "The remaining notes are on the crystal's structure and ground state.", "Without spin–orbit coupling, a wide gap in r²SCAN of an oxide of Bi is typically within about 10% of the measured edge of absorption."]}, "run_times": {"this_property": ["HSE06 single point (25 atoms, 12 k-points): 25 s on 16 vCPUs (AMD EPYC).", "HSE06 DFPT permittivity and Born charges with their ground state (25 atoms, 12 k-points): 13 min on 16 vCPUs (AMD EPYC).", "r²SCAN DFPT permittivity and Born charges with their ground state (25 atoms, 12 k-points): 94 s on 16 vCPUs (AMD EPYC).", "r²SCAN DFPT permittivity and Born charges with their ground state (25 atoms, 24 k-points, further k-points of its own for the field's response): 24 s on 16 vCPUs (AMD EPYC).", "Together these used 4.2 vCPU-hours."]}}